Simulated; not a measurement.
{"formula": "Co3MnTe4", "space_group": "P-43m", "property": "altermagnetism and spin splitting", "method": {"name": "r²SCAN", "program": "dft", "known_error": "Its classing of a given order agreed with a second analysis for all 137 antiferromagnets in our tests, so it is as sure as the calculated order and structure."}, "notes": ["The values leave out spin–orbit coupling.", "The remaining notes are on the crystal's structure and ground state.", "r²SCAN can give a metal moments that are too large, or that the real one lacks, and can choose the wrong order.", "r²SCAN puts the magnetic metals Cr, Fe and Co too low in energy beside many of their compounds, so this crystal's energy above the hull may be too high."], "caution": "The crystal's structure or ground state is in some doubt; see the notes after the results.", "values": {"is_altermagnet": false, "largest_spin_moment_within_a_sphere_μB": 3.93}, "structure": {"cell": {"a": 5.941}, "sites": [["Co", "3c", 0, 0.5, 0.5], ["Mn", "1b", 0.5, 0.5, 0.5], ["Te", "4e", 0.2405, 0.2405, 0.2405]], "relaxed_in": "r²SCAN", "starting_structure": "a guess, made by putting other elements into a known structure and scaling its cell"}, "ground_state": {"method": "r²SCAN", "program": "dft", "energy_above_hull_meV_per_atom": 125, "magnetic_order": "antiferromagnetic"}, "notes_on_the_results": {"notes": ["In the calculated order, spins are opposed in 5/6 of the Co–Mn pairs at 2.97 Å and in 1/3 of the Co–Co pairs at 4.20 Å. The real crystal's pattern can be another.", "It isn't an altermagnet, since a translation takes one spin's atoms to the other's, which makes the two spins' bands the same at every k-point. None of the orders that were searched is one.", "The remaining notes are on the crystal's structure and ground state.", "Started from a learned potential's guess instead, DFT relaxes the crystal into another form, with space group Cm and 25.76 Å³ per atom, which is 6 meV per atom lower, and which the energy above the hull doesn't count.", "In its magnetic order, a distortion strains the crystal by up to 2.2% and shifts atoms by up to 0.08 Å, which is averaged out in the structure that is given.", "The ground state's bands, in r²SCAN, touch or overlap only slightly, and that functional can close a real gap."]}}